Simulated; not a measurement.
{"film": "amorphous As₂Se₃", "gas": "H₂", "bond": "As–Se", "reaction": "As–Se + H₂ → As–H + H–Se", "method": "Plane-wave PAW DFT in VASP 6.6.1, at Γ, in fixed periodic cells with one molecule and no spin. The learned potential PET-MAD, with D3(BJ), proposed paths from each bond's roomiest sides, chose the bonds that DFT repeats, and chose the optimiser's steps. r²SCAN+rVV10 converged every minimum and saddle on its own forces at 400 eV, and relaxed down both sides of each saddle. Vibrations, and the energies that an outcome or a doubt quotes, are also at those settings. The other energies are single points at those structures, at 600 eV and with harder PAW datasets for most non-metals, in r²SCAN+rVV10, r²SCAN, rev-vdW-DF2 and PBE0-D3(BJ), of which the last three may prefer other structures. The top and the products were also tried as a triplet and with opposed spins, in r²SCAN+rVV10.", "cells": "The film is modelled by 6 periodic cells, with no surface, which were chosen from 10 for a low energy and a wide gap. First a learned NEP potential quenched them from the melt at a median of about 0.5 K/ps under 0.3 GPa, and the learned PET-MAD-S 1.6 annealed those. r²SCAN, in an earlier build of our DFT code, then aged each by keeping whichever of over 100 local disturbances lowered it, and r²SCAN+rVV10 relaxed it to zero stress. This record uses 3 of them, with their atoms relaxed again in VASP.", "atoms_in_a_cell": {"As": 42, "Se": 63}, "check_against_measurements": "These reactions missed our check against the literature, which is thin, and covers only H₂O and H₂ at Si–O, Ge–O, Si–Si and Si–N. With zero-point energies, r²SCAN+rVV10's lowest energies of reaction were 0.5 to 1.6 eV under four measured enthalpies, in silica, a sodium silicate and amorphous silicon, with one sign right. That mean error of 1.1 eV, or 530% of their size, misses both our first mark of 35% and the looser 0.3 eV that replaced it. Looking afterwards, we found each measured value between our lowest and typical ones, so these quickly made cells' most strained bonds are probably weaker than those that such measurements see. Only two of three measured orders were right, as H₂ came out harder to free from silicon than from its nitride. Two barriers met their mark of 25% on average, which says little: H₂'s release from silicon was 36% too high, and SiO₂'s typical barrier for H₂O matched a value that a model only extrapolates from the growth of cracks.", "known_errors": "In 14 such reactions of small molecules, all four functionals put the top too low against CCSD(T), by 0.16 to 0.23 eV on average (12 to 18%). So their agreement doesn't bound the error, and a rate may be 10³ to 10⁴ times too high at 25 °C, though tunnelling would raise the true one. Their energies of reaction were 0.03 to 0.05 eV off (4 to 8%). At 26 bonds in films, none of them a sulphide or selenide, our second DFT code agreed in r²SCAN+rVV10 to about 0.01 eV (1 to 2%). So did a 2×2×2 mesh, but for In₂O₃ and silicon's Si–Si, where it was 0.05 to 0.08 eV higher (3 to 13%). The search can miss the molecule's lowest pose near a bond, which leaves a barrier too low. The rest is by the learned potential. In a cell twice as wide, tops moved by 0.05 eV on average (3%) and products by 0.08 eV (13%), mostly down. The choice of random bonds leaves a typical value unsure by about 0.2 eV (11% of a top, and 27% of an energy of reaction), and a lowest value depends on these cells' few most strained bonds. In eight cases of silicon's compounds with no metal, a search with twice the effort moved no lowest or median top or energy of reaction by over 0.07 eV (7% of their mean size).", "definitions": "The molecule H–Y splits across one of the film's bonds M–X, to give M–Y and X–H. Here M is As, X is Se, and Y is the molecule's other H. Energies over the free gas include the strain of making room in a cell of fixed volume, which a surface would spare, and which can outweigh the bonds' own energies in a dense film or for a large molecule. The molecule reacts alone, inside the film. A second molecule, a surface, a charge or a radical can lower the barrier greatly. Other reactions, as where H goes to an atom that isn't bonded to M, weren't searched, and may be easier or end lower. These products too may lie lower once they have moved further apart. The top is the path's highest saddle, and the barrier counts from the lowest minimum found before it, which is usually the intact molecule near the bond or bound to M. Its way through the film to that minimum isn't included, and may be the slower step. The potential also proposed other forms of the molecule and of the products near the path's two ends, and the ways between those and the path weren't followed. The energy of reaction is that of the products' lowest form found. Where the film relaxed lower once the gas was taken away, energies count from that. Rates are for one bond, by harmonic transition-state theory, with no tunnelling or back reaction. Only the molecule, M, X and X's own H vibrate, none more softly than 60 cm⁻¹. A prefactor goes with the barrier as given, and so holds the zero-point term. The rate at 1 bar is the rate once there times the chance that a molecule is there, in equilibrium with an ideal gas, and free energies have each gas at 1 bar. The film needn't last at these temperatures.", "search": "The cells have 362 such bonds. The potential searched 24 at random, and 24 more whose tops or products were their cell's lowest in a quicker look at the rest. At the random ones it found other bonds reacting too or instead at 13, a saddle at 8 and products that didn't last at 3. Those counts aren't DFT's.", "summary_eV": {"the lowest top over the free gas": {"r²SCAN+rVV10": 1.1, "r²SCAN": 1.2, "rev-vdW-DF2": 1.01, "PBE0-D3(BJ)": 1.16}, "the barrier at the bond with the lowest top": {"r²SCAN+rVV10": 0.87, "r²SCAN": 0.87, "rev-vdW-DF2": 0.76, "PBE0-D3(BJ)": 1.0}, "the lowest energy of reaction": {"r²SCAN+rVV10": 0.13, "r²SCAN": 0.22, "rev-vdW-DF2": 0.31, "PBE0-D3(BJ)": -0.1}, "a typical top over the free gas": {"r²SCAN+rVV10": 1.72, "r²SCAN": 1.82, "rev-vdW-DF2": 1.53, "PBE0-D3(BJ)": 1.78, "note": "It's over 3 bonds. The potential found a path of this reaction's own at only 8 of 24 random bonds. M and X stay bonded at 1 of them."}, "a typical barrier": {"r²SCAN+rVV10": 1.34, "r²SCAN": 1.35, "rev-vdW-DF2": 1.12, "PBE0-D3(BJ)": 1.53, "note": "It's over 3 bonds. The potential found a path of this reaction's own at only 8 of 24 random bonds. M and X stay bonded at 1 of them."}, "a typical energy of reaction": {"r²SCAN+rVV10": 0.61, "r²SCAN": 0.7, "rev-vdW-DF2": 0.61, "PBE0-D3(BJ)": 0.5, "note": "It's over 3 bonds. The potential found a path of this reaction's own at only 8 of 24 random bonds. M and X stay bonded at 1 of them."}}, "methods_agree_on": {"the sign of the lowest energy of reaction": false, "the sign of a typical energy of reaction": true, "the order of the bonds' tops": false, "the order of their energies of reaction": true}, "bonds": [{"cell": 1, "atoms_M_and_X": [7, 65], "chosen_for": "being typical", "outcome": "The path has one saddle. The products' lowest form is 0.08 eV under the path's own end.", "over_the_free_gas_and_the_bare_film_eV": {"before the top": {"r²SCAN+rVV10": 0.55, "r²SCAN": 0.63, "rev-vdW-DF2": 0.58, "PBE0-D3(BJ)": 0.38}, "top": {"r²SCAN+rVV10": 1.86, "r²SCAN": 1.97, "rev-vdW-DF2": 1.68, "PBE0-D3(BJ)": 1.88}, "products": {"r²SCAN+rVV10": 0.34, "r²SCAN": 0.43, "rev-vdW-DF2": 0.47, "PBE0-D3(BJ)": 0.13}}, "barrier_eV": {"r²SCAN+rVV10": 1.32, "r²SCAN": 1.34, "rev-vdW-DF2": 1.1, "PBE0-D3(BJ)": 1.5}, "r²SCAN+rVV10": {"zero-point_energies_to_add_eV": {"before the top": 0.11, "top": 0.08, "products": 0.14}, "top's_imaginary_wavenumber_with_the_rest_of_the_film_held_per_cm": 575, "bare_film": {"M's_neighbours_Å": "Se 2.40, Se 2.46, Se 2.49", "X's_neighbours_Å": "Se 2.36, As 2.46", "angles_at_X_from_M_degrees": [108], "distances_Å": {"M–X": 2.46}, "Bader_charges": {"M": 0.55, "X": -0.17}, "gap_at_Γ_eV": {"r²SCAN+rVV10": 1.53, "PBE0-D3(BJ)": 2.72}}, "before the top": {"distances_Å": {"M–X": 2.45, "M–Y": 3.79, "Y–H": 0.75, "X–H": 3.2}, "Bader_charges": {"M": 0.55, "X": -0.16, "Y": 0.01, "H": -0.06}, "Y's_neighbours_Å": "H 0.75", "gap_at_Γ_eV": {"r²SCAN+rVV10": 1.51, "PBE0-D3(BJ)": 2.7}}, "top": {"distances_Å": {"M–X": 3.24, "M–Y": 1.98, "Y–H": 0.84, "X–H": 1.96}, "Bader_charges": {"M": 0.7, "X": -0.28, "Y": -0.18, "H": 0.12}, "other_bonds_changed": {"made": {"As(M)–Se": 1}}, "gap_at_Γ_eV": {"r²SCAN+rVV10": 1.22, "PBE0-D3(BJ)": 2.36}}, "products": {"distances_Å": {"M–X": 4.0, "M–Y": 1.53, "Y–H": 3.62, "X–H": 1.49}, "Bader_charges": {"M": 0.62, "X": 0.07, "Y": -0.21, "H": -0.04}, "Y's_neighbours_Å": "As 1.53", "gap_at_Γ_eV": {"r²SCAN+rVV10": 1.51, "PBE0-D3(BJ)": 2.69}}, "atoms_about_M_at_the_top_Å": "As(M) 0.00 0.00 0.00; H(Y) 1.78 0.17 -0.85; H(H) 2.09 -0.46 -0.39; Se -0.60 -1.33 -1.88; Se 0.07 2.36 -0.80; Se -2.51 -0.12 -0.95; Se(X) 2.31 -2.22 0.45; Se 1.63 -1.31 3.17; As 3.30 2.11 -0.50; Se 2.15 -2.79 -1.89", "rates": {"25 °C": {"log10_prefactor_per_s": 13.1, "log10_rate_once_there_per_s": -9.1, "log10_rate_at_1_bar_per_s": -25.0, "its_range_over_the_methods": [-26.8, -21.9], "free_energy_of_reaction_eV": 0.76}, "400 °C": {"log10_prefactor_per_s": 12.7, "log10_rate_once_there_per_s": 2.9, "log10_rate_at_1_bar_per_s": -7.2, "its_range_over_the_methods": [-8.0, -5.8], "free_energy_of_reaction_eV": 1.21}, "900 °C": {"log10_prefactor_per_s": 12.5, "log10_rate_once_there_per_s": 6.9, "log10_rate_at_1_bar_per_s": -1.1, "its_range_over_the_methods": [-1.5, -0.3], "free_energy_of_reaction_eV": 1.79}}}}, {"cell": 1, "atoms_M_and_X": [17, 93], "chosen_for": "being typical", "outcome": "The path has one saddle. The barrier counts from another minimum of the molecule's, which lies 0.42 eV under the path's start. The products' lowest form is 0.10 eV under the path's own end. M and X stay bonded in the products.", "over_the_free_gas_and_the_bare_film_eV": {"before the top": {"r²SCAN+rVV10": 0.07, "r²SCAN": 0.16, "rev-vdW-DF2": 0.09, "PBE0-D3(BJ)": -0.02}, "top": {"r²SCAN+rVV10": 1.75, "r²SCAN": 1.86, "rev-vdW-DF2": 1.59, "PBE0-D3(BJ)": 1.8}, "products": {"r²SCAN+rVV10": 1.02, "r²SCAN": 1.13, "rev-vdW-DF2": 0.91, "PBE0-D3(BJ)": 1.03}}, "barrier_eV": {"r²SCAN+rVV10": 1.68, "r²SCAN": 1.7, "rev-vdW-DF2": 1.49, "PBE0-D3(BJ)": 1.82}, "r²SCAN+rVV10": {"zero-point_energies_to_add_eV": {"before the top": 0.07, "top": 0.01, "products": 0.12}, "top's_imaginary_wavenumber_with_the_rest_of_the_film_held_per_cm": 1131, "bare_film": {"M's_neighbours_Å": "Se 2.42, Se 2.42, Se 2.43", "X's_neighbours_Å": "As 2.42, As 2.43", "angles_at_X_from_M_degrees": [91], "distances_Å": {"M–X": 2.42}, "Bader_charges": {"M": 0.52, "X": -0.34}, "gap_at_Γ_eV": {"r²SCAN+rVV10": 1.53, "PBE0-D3(BJ)": 2.72}}, "before the top": {"distances_Å": {"M–X": 2.42, "M–Y": 3.38, "Y–H": 0.75, "X–H": 5.69}, "Bader_charges": {"M": 0.52, "X": -0.34, "Y": -0.02, "H": -0.01}, "Y's_neighbours_Å": "H 0.75", "gap_at_Γ_eV": {"r²SCAN+rVV10": 1.52, "PBE0-D3(BJ)": 2.71}}, "top": {"distances_Å": {"M–X": 2.57, "M–Y": 1.78, "Y–H": 1.24, "X–H": 1.65}, "Bader_charges": {"M": 0.64, "X": -0.18, "Y": -0.26, "H": 0.1}, "gap_at_Γ_eV": {"r²SCAN+rVV10": 1.34, "PBE0-D3(BJ)": 2.49}}, "products": {"distances_Å": {"M–X": 2.5, "M–Y": 1.56, "Y–H": 3.91, "X–H": 1.5}, "Bader_charges": {"M": 0.66, "X": -0.02, "Y": -0.25, "H": 0.02}, "Y's_neighbours_Å": "As 1.56", "gap_at_Γ_eV": {"r²SCAN+rVV10": 1.1, "PBE0-D3(BJ)": 2.19}}, "atoms_about_M_at_the_top_Å": "As(M) 0.00 0.00 0.00; H(Y) -1.66 0.09 0.64; H(H) -1.31 0.69 1.67; Se 0.20 -2.13 1.11; Se(X) 0.14 1.16 2.29; Se 2.63 0.25 -0.44; As 0.47 -1.10 3.33; As -4.08 -0.22 0.55; Se -3.74 0.84 2.72", "rates": {"25 °C": {"log10_prefactor_per_s": 13.1, "log10_rate_once_there_per_s": -15.3, "log10_rate_at_1_bar_per_s": -22.0, "its_range_over_the_methods": [-23.9, -19.3], "free_energy_of_reaction_eV": 1.43}, "400 °C": {"log10_prefactor_per_s": 12.1, "log10_rate_once_there_per_s": -0.4, "log10_rate_at_1_bar_per_s": -5.9, "its_range_over_the_methods": [-6.8, -4.8], "free_energy_of_reaction_eV": 1.89}, "900 °C": {"log10_prefactor_per_s": 11.7, "log10_rate_once_there_per_s": 4.5, "log10_rate_at_1_bar_per_s": -0.4, "its_range_over_the_methods": [-0.9, 0.3], "free_energy_of_reaction_eV": 2.49}}}}, {"cell": 1, "atoms_M_and_X": [32, 62], "chosen_for": "a low top", "outcome": "The path has one saddle.", "over_the_free_gas_and_the_bare_film_eV": {"before the top": {"r²SCAN+rVV10": 0.3, "r²SCAN": 0.39, "rev-vdW-DF2": 0.33, "PBE0-D3(BJ)": 0.19}, "top": {"r²SCAN+rVV10": 1.19, "r²SCAN": 1.27, "rev-vdW-DF2": 1.19, "PBE0-D3(BJ)": 1.1}, "products": {"r²SCAN+rVV10": 0.63, "r²SCAN": 0.71, "rev-vdW-DF2": 0.81, "PBE0-D3(BJ)": 0.4}}, "barrier_eV": {"r²SCAN+rVV10": 0.89, "r²SCAN": 0.88, "rev-vdW-DF2": 0.86, "PBE0-D3(BJ)": 0.9}, "r²SCAN+rVV10": {"zero-point_energies_to_add_eV": {"before the top": 0.11, "top": 0.08, "products": 0.14}, "top's_imaginary_wavenumber_with_the_rest_of_the_film_held_per_cm": 300, "bare_film": {"M's_neighbours_Å": "Se 2.40, Se 2.47, Se 2.67", "X's_neighbours_Å": "As 2.40, As 2.67", "angles_at_X_from_M_degrees": [108], "distances_Å": {"M–X": 2.67}, "Bader_charges": {"M": 0.57, "X": -0.43}, "gap_at_Γ_eV": {"r²SCAN+rVV10": 1.53, "PBE0-D3(BJ)": 2.72}}, "before the top": {"distances_Å": {"M–X": 2.7, "M–Y": 2.66, "Y–H": 0.75, "X–H": 3.07}, "Bader_charges": {"M": 0.57, "X": -0.43, "Y": -0.06, "H": 0.02}, "Y's_neighbours_Å": "H 0.75", "gap_at_Γ_eV": {"r²SCAN+rVV10": 1.52, "PBE0-D3(BJ)": 2.71}}, "top": {"distances_Å": {"M–X": 4.0, "M–Y": 1.92, "Y–H": 0.85, "X–H": 1.93}, "Bader_charges": {"M": 0.62, "X": -0.47, "Y": -0.19, "H": 0.13}, "gap_at_Γ_eV": {"r²SCAN+rVV10": 1.44, "PBE0-D3(BJ)": 2.61}}, "products": {"distances_Å": {"M–X": 3.56, "M–Y": 1.54, "Y–H": 2.59, "X–H": 1.5}, "Bader_charges": {"M": 0.62, "X": -0.16, "Y": -0.25, "H": -0.03}, "Y's_neighbours_Å": "As 1.54", "gap_at_Γ_eV": {"r²SCAN+rVV10": 1.53, "PBE0-D3(BJ)": 2.72}}, "atoms_about_M_at_the_top_Å": "As(M) 0.00 0.00 0.00; H(Y) 0.50 -0.92 1.61; H(H) 0.10 -1.67 1.72; Se 1.25 -1.52 -1.39; Se 1.76 1.49 0.72; Se -0.36 1.70 -1.99; As 2.58 -2.37 0.45; Se(X) -0.64 -3.44 1.93; As 1.33 -4.45 1.07; As 1.62 -2.56 3.90", "rates": {"25 °C": {"log10_prefactor_per_s": 12.8, "log10_rate_once_there_per_s": -2.3, "log10_rate_at_1_bar_per_s": -13.9, "its_range_over_the_methods": [-15.4, -12.4], "free_energy_of_reaction_eV": 1.06}, "400 °C": {"log10_prefactor_per_s": 12.4, "log10_rate_once_there_per_s": 5.7, "log10_rate_at_1_bar_per_s": -2.5, "its_range_over_the_methods": [-3.1, -1.8], "free_energy_of_reaction_eV": 1.53}, "900 °C": {"log10_prefactor_per_s": 12.1, "log10_rate_once_there_per_s": 8.3, "log10_rate_at_1_bar_per_s": 1.5, "its_range_over_the_methods": [1.1, 1.8], "free_energy_of_reaction_eV": 2.14}}}}, {"cell": 2, "atoms_M_and_X": [1, 71], "chosen_for": "being typical", "outcome": "The path has one saddle.", "over_the_free_gas_and_the_bare_film_eV": {"before the top": {"r²SCAN+rVV10": 0.51, "r²SCAN": 0.6, "rev-vdW-DF2": 0.53, "PBE0-D3(BJ)": 0.38}, "top": {"r²SCAN+rVV10": 1.54, "r²SCAN": 1.62, "rev-vdW-DF2": 1.31, "PBE0-D3(BJ)": 1.66}, "products": {"r²SCAN+rVV10": 0.45, "r²SCAN": 0.54, "rev-vdW-DF2": 0.44, "PBE0-D3(BJ)": 0.34}}, "barrier_eV": {"r²SCAN+rVV10": 1.03, "r²SCAN": 1.02, "rev-vdW-DF2": 0.78, "PBE0-D3(BJ)": 1.28}, "r²SCAN+rVV10": {"zero-point_energies_to_add_eV": {"before the top": 0.12, "top": 0.07, "products": 0.14}, "top's_imaginary_wavenumber_with_the_rest_of_the_film_held_per_cm": 377, "bare_film": {"M's_neighbours_Å": "Se 2.44, Se 2.44, Se 2.45", "X's_neighbours_Å": "As 2.41, As 2.45", "angles_at_X_from_M_degrees": [85], "distances_Å": {"M–X": 2.45}, "Bader_charges": {"M": 0.57, "X": -0.35}, "gap_at_Γ_eV": {"r²SCAN+rVV10": 1.42, "PBE0-D3(BJ)": 2.62}}, "before the top": {"distances_Å": {"M–X": 2.44, "M–Y": 3.92, "Y–H": 0.76, "X–H": 2.47}, "Bader_charges": {"M": 0.57, "X": -0.34, "Y": -0.05, "H": 0.01}, "Y's_neighbours_Å": "H 0.76", "gap_at_Γ_eV": {"r²SCAN+rVV10": 1.43, "PBE0-D3(BJ)": 2.63}}, "top": {"distances_Å": {"M–X": 3.43, "M–Y": 1.94, "Y–H": 0.89, "X–H": 1.91}, "Bader_charges": {"M": 0.62, "X": -0.39, "Y": -0.21, "H": 0.13}, "gap_at_Γ_eV": {"r²SCAN+rVV10": 1.11, "PBE0-D3(BJ)": 2.21}}, "products": {"distances_Å": {"M–X": 3.11, "M–Y": 1.54, "Y–H": 2.7, "X–H": 1.48}, "Bader_charges": {"M": 0.65, "X": -0.06, "Y": -0.25, "H": -0.04}, "Y's_neighbours_Å": "As 1.54", "gap_at_Γ_eV": {"r²SCAN+rVV10": 1.4, "PBE0-D3(BJ)": 2.57}}, "atoms_about_M_at_the_top_Å": "As(M) 0.00 0.00 0.00; H(Y) 1.19 -1.06 1.10; H(H) 1.50 -1.68 0.54; Se -0.42 1.46 1.87; Se 2.02 1.07 -0.81; Se -1.52 1.79 -1.32; Se(X) 1.91 -2.64 -1.06; As 0.74 0.07 3.49; As 3.41 -0.90 -1.39; Se -0.65 -1.91 3.28", "rates": {"25 °C": {"log10_prefactor_per_s": 13.5, "log10_rate_once_there_per_s": -3.8, "log10_rate_at_1_bar_per_s": -19.6, "its_range_over_the_methods": [-21.6, -15.7], "free_energy_of_reaction_eV": 0.88}, "400 °C": {"log10_prefactor_per_s": 12.9, "log10_rate_once_there_per_s": 5.2, "log10_rate_at_1_bar_per_s": -5.0, "its_range_over_the_methods": [-5.9, -3.3], "free_energy_of_reaction_eV": 1.34}, "900 °C": {"log10_prefactor_per_s": 12.6, "log10_rate_once_there_per_s": 8.2, "log10_rate_at_1_bar_per_s": 0.0, "its_range_over_the_methods": [-0.5, 1.0], "free_energy_of_reaction_eV": 1.94}}}}, {"cell": 2, "atoms_M_and_X": [6, 67], "chosen_for": "low products", "outcome": "The path has one saddle. The barrier counts from another minimum of the molecule's, which lies 0.28 eV under the path's start.", "over_the_free_gas_and_the_bare_film_eV": {"before the top": {"r²SCAN+rVV10": 0.03, "r²SCAN": 0.13, "rev-vdW-DF2": 0.02, "PBE0-D3(BJ)": -0.03}, "top": {"r²SCAN+rVV10": 1.32, "r²SCAN": 1.42, "rev-vdW-DF2": 1.28, "PBE0-D3(BJ)": 1.28}, "products": {"r²SCAN+rVV10": 0.13, "r²SCAN": 0.22, "rev-vdW-DF2": 0.31, "PBE0-D3(BJ)": -0.1}}, "barrier_eV": {"r²SCAN+rVV10": 1.29, "r²SCAN": 1.29, "rev-vdW-DF2": 1.27, "PBE0-D3(BJ)": 1.31}, "r²SCAN+rVV10": {"zero-point_energies_to_add_eV": {"before the top": 0.07, "top": 0.02, "products": 0.13}, "top's_imaginary_wavenumber_with_the_rest_of_the_film_held_per_cm": 1056, "bare_film": {"M's_neighbours_Å": "Se 2.37, Se 2.50, Se 2.52", "X's_neighbours_Å": "As 2.40, As 2.52", "angles_at_X_from_M_degrees": [87], "distances_Å": {"M–X": 2.52}, "Bader_charges": {"M": 0.54, "X": -0.42}, "gap_at_Γ_eV": {"r²SCAN+rVV10": 1.42, "PBE0-D3(BJ)": 2.62}}, "before the top": {"distances_Å": {"M–X": 2.51, "M–Y": 5.39, "Y–H": 0.75, "X–H": 4.35}, "Bader_charges": {"M": 0.54, "X": -0.42, "Y": -0.04, "H": 0.01}, "Y's_neighbours_Å": "H 0.75", "gap_at_Γ_eV": {"r²SCAN+rVV10": 1.42, "PBE0-D3(BJ)": 2.62}}, "top": {"distances_Å": {"M–X": 2.83, "M–Y": 1.8, "Y–H": 1.07, "X–H": 1.74}, "Bader_charges": {"M": 0.6, "X": -0.33, "Y": -0.19, "H": 0.08}, "gap_at_Γ_eV": {"r²SCAN+rVV10": 1.4, "PBE0-D3(BJ)": 2.57}}, "products": {"distances_Å": {"M–X": 3.49, "M–Y": 1.53, "Y–H": 5.41, "X–H": 1.49}, "Bader_charges": {"M": 0.56, "X": -0.18, "Y": -0.2, "H": -0.01}, "Y's_neighbours_Å": "As 1.53", "gap_at_Γ_eV": {"r²SCAN+rVV10": 1.35, "PBE0-D3(BJ)": 2.57}}, "atoms_about_M_at_the_top_Å": "As(M) 0.00 0.00 0.00; H(Y) 0.56 -0.37 -1.67; H(H) -0.15 0.24 -2.20; Se 1.29 1.99 0.11; Se 0.98 -0.63 2.30; Se -2.30 0.55 1.33; Se(X) -1.48 1.34 -2.01; As 0.27 3.01 -1.87; As 0.11 -2.45 -3.36; Se 2.46 0.79 -3.42", "rates": {"25 °C": {"log10_prefactor_per_s": 13.1, "log10_rate_once_there_per_s": -8.8, "log10_rate_at_1_bar_per_s": -15.0, "its_range_over_the_methods": [-16.7, -14.3], "free_energy_of_reaction_eV": 0.56}, "400 °C": {"log10_prefactor_per_s": 12.1, "log10_rate_once_there_per_s": 2.5, "log10_rate_at_1_bar_per_s": -2.9, "its_range_over_the_methods": [-3.6, -2.6], "free_energy_of_reaction_eV": 1.02}, "900 °C": {"log10_prefactor_per_s": 11.8, "log10_rate_once_there_per_s": 6.2, "log10_rate_at_1_bar_per_s": 1.3, "its_range_over_the_methods": [0.9, 1.5], "free_energy_of_reaction_eV": 1.63}}}}, {"cell": 2, "atoms_M_and_X": [12, 59], "chosen_for": "a low top", "outcome": "The path has one saddle.", "over_the_free_gas_and_the_bare_film_eV": {"before the top": {"r²SCAN+rVV10": 0.24, "r²SCAN": 0.33, "rev-vdW-DF2": 0.25, "PBE0-D3(BJ)": 0.16}, "top": {"r²SCAN+rVV10": 1.1, "r²SCAN": 1.2, "rev-vdW-DF2": 1.01, "PBE0-D3(BJ)": 1.16}, "products": {"r²SCAN+rVV10": 0.28, "r²SCAN": 0.37, "rev-vdW-DF2": 0.38, "PBE0-D3(BJ)": 0.14}}, "barrier_eV": {"r²SCAN+rVV10": 0.87, "r²SCAN": 0.87, "rev-vdW-DF2": 0.76, "PBE0-D3(BJ)": 1.0}, "r²SCAN+rVV10": {"zero-point_energies_to_add_eV": {"before the top": 0.09, "top": 0.08, "products": 0.13}, "top's_imaginary_wavenumber_with_the_rest_of_the_film_held_per_cm": 120, "bare_film": {"M's_neighbours_Å": "Se 2.42, Se 2.44, Se 2.44", "X's_neighbours_Å": "As 2.42, As 2.44", "angles_at_X_from_M_degrees": [84], "distances_Å": {"M–X": 2.44}, "Bader_charges": {"M": 0.56, "X": -0.36}, "gap_at_Γ_eV": {"r²SCAN+rVV10": 1.42, "PBE0-D3(BJ)": 2.62}}, "before the top": {"distances_Å": {"M–X": 2.44, "M–Y": 3.7, "Y–H": 0.75, "X–H": 3.11}, "Bader_charges": {"M": 0.55, "X": -0.36, "Y": -0.03, "H": 0.0}, "Y's_neighbours_Å": "H 0.75", "gap_at_Γ_eV": {"r²SCAN+rVV10": 1.44, "PBE0-D3(BJ)": 2.63}}, "top": {"distances_Å": {"M–X": 4.21, "M–Y": 2.0, "Y–H": 0.82, "X–H": 2.05}, "Bader_charges": {"M": 0.58, "X": -0.44, "Y": -0.13, "H": 0.09}, "other_bonds_changed": {"made": {"As(M)–Se": 1}}, "gap_at_Γ_eV": {"r²SCAN+rVV10": 1.21, "PBE0-D3(BJ)": 2.39}}, "products": {"distances_Å": {"M–X": 3.83, "M–Y": 1.53, "Y–H": 2.63, "X–H": 1.49}, "Bader_charges": {"M": 0.61, "X": -0.14, "Y": -0.21, "H": -0.02}, "Y's_neighbours_Å": "As 1.53", "gap_at_Γ_eV": {"r²SCAN+rVV10": 1.42, "PBE0-D3(BJ)": 2.63}}, "atoms_about_M_at_the_top_Å": "As(M) 0.00 0.00 0.00; H(Y) 0.44 1.95 0.20; Se 0.75 0.01 -2.25; Se -2.28 0.37 -0.63; H(H) 0.32 2.53 -0.36; Se 0.54 -2.76 0.04; Se 1.92 1.61 2.69; As -0.56 1.86 -3.30; Se(X) -0.17 3.72 -1.96; As 1.49 5.96 -1.11", "rates": {"25 °C": {"log10_prefactor_per_s": 12.4, "log10_rate_once_there_per_s": -2.3, "log10_rate_at_1_bar_per_s": -12.5, "its_range_over_the_methods": [-14.1, -10.8], "free_energy_of_reaction_eV": 0.7}, "400 °C": {"log10_prefactor_per_s": 12.1, "log10_rate_once_there_per_s": 5.6, "log10_rate_at_1_bar_per_s": -1.8, "its_range_over_the_methods": [-2.5, -1.0], "free_energy_of_reaction_eV": 1.14}, "900 °C": {"log10_prefactor_per_s": 11.9, "log10_rate_once_there_per_s": 8.2, "log10_rate_at_1_bar_per_s": 2.0, "its_range_over_the_methods": [1.6, 2.4], "free_energy_of_reaction_eV": 1.73}}}}], "run_times": ["r²SCAN+rVV10 relaxation of the film alone, in VASP, 3 runs (105 atoms): 635 to 1,523 s each on 16 vCPUs (AMD EPYC, Intel Xeon).", "a search for the reaction's paths with the learned potential PET-MAD and D3(BJ), 3 runs (107 atoms): 5,086 to 6,306 s each on 8 vCPUs (AMD EPYC).", "r²SCAN+rVV10 search for the saddle and its two sides, in VASP, with the learned potential PET-MAD choosing the steps, 6 runs (107 atoms): 4,657 to 8,365 s each on 16 vCPUs (AMD EPYC, Intel Xeon).", "r²SCAN+rVV10 relaxation of the products, in VASP, with the learned potential PET-MAD choosing the steps, 6 runs (107 atoms): 531 to 1,720 s each on 16 vCPUs (AMD EPYC, Intel Xeon).", "single points in r²SCAN+rVV10, then rev-vdW-DF2, then r²SCAN, then PBE0-D3(BJ), in VASP, 21 runs (2 to 107 atoms): 162 to 9,611 s each on 16 vCPUs (AMD EPYC, Intel Xeon).", "r²SCAN+rVV10 vibrations of the reacting atoms, by finite differences, in VASP, 24 runs (105 to 107 atoms): 1,275 to 4,091 s each on 16 vCPUs (AMD EPYC, Intel Xeon).", "r²SCAN+rVV10 single points with no spin, opposed spins and as a triplet, in VASP, 12 runs (107 atoms): 983 to 2,749 s each on 16 vCPUs (AMD EPYC, Intel Xeon).", "r²SCAN+rVV10 relaxation of the film once the gas is taken out, in VASP, with the learned potential PET-MAD choosing the steps, 6 runs (105 atoms): 569 to 1,466 s each on 16 vCPUs (AMD EPYC, Intel Xeon).", "r²SCAN+rVV10 relaxation and vibrations of the free gas, in VASP (2 atoms): 198 s on 16 vCPUs (AMD EPYC)."]}